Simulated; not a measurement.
{"material": "amorphous SiO₂/largely crystalline HfO₂ with an oxide layer of 75% Sn and 25% Tc", "family": "dipole layers between amorphous silica and largely crystalline hafnia", "design": {"dopant": "Tc", "codopant": "Sn", "share": 75}, "added_cations_1e14_per_cm2": {"Sn": 5.44, "Tc": 1.81}, "method": "Learned potentials made this structure. NEP89 quenched the two films, and PET-MAD relaxed them, and then, with every mass set to 25 u, melted the middle of the stack at 5000 K, held it at 3200 K for 4.5 ps, cooled it to 1400 K in 9 ps and then to 100 K, and relaxed it. r²SCAN at 500 eV (PAW, Γ point, dipole correction) then relaxed it for up to 12 steps, towards 0.12 eV/Å. Atoms tagged 0 stayed where the potentials put them, and those tagged 2 moved as one body. The undoped stacks' and crystalline oxides' values were calculated beforehand in the DFT code, with the same PAW files. A threshold shift is the vacuum step of a blank, which is the same stack with a layer of HfO₂, less this stack's. In trials with Tc alone, no chain of bonds joined the silica to the hafnia in 8 of 11 cells. The shift of such a cell is that of two separate faces with the oxide between them, and not of a bonded gate stack.", "check_against_measurements": "This method missed its check: for six elements, differences between mean shifts were 0.32 V off, where 0.25 was allowed and predicting no change gives 0.44. That supports a large change's direction, and not its size. The other quantities are unchecked. No measured shift was compared for Sn. No measured shift was compared for Tc.", "limits": "There is no silicon channel, gate metal or fixed charge, and the layer was put at the interface by hand. The potentials have no explicit long-range electrostatics. PET-MAD's energies favour large dipoles more than r²SCAN's do, so it probably exaggerates differences between layers. The slab's free faces can set its gap. The melt's height is fixed by an assumed volume for each oxide, which the added thickness mostly repeats.", "note": "This is one small glass. Its step scatters from glass to glass by 0.6 to 1.2 V, depending on the layer, so only the mean of many is a prediction. A state's shares are as the DFT code divides it among the atoms, and another division would give other shares.", "zero_of_the_shifts": "The blank only adds HfO₂ to HfO₂, which should shift nothing, yet its vacuum step lies 0.26 ± 0.05 V from that of the stack with no layer, for an unknown cause. So the zero of these shifts is unsure by about that much, and those from the blank were mostly more negative than the measured ones.", "threshold_shift_of_all_cells_V": {"mean": 0.016, "standard_error": 0.079, "cells": 110, "mean_from_the_stack_with_no_layer": 0.303}, "left_out_of_the_mean_because": "the gap was under 0.2 eV", "r2SCAN": {"vacuum_step_hafnia_less_silica_eV": -1.936, "slab_gap_eV": 0.073, "highest_filled_state_shares": {"O": 0.96, "Si": 0.04, "Hf": 0.0, "Sn": 0.0, "Tc": 0.0}, "lowest_empty_state_shares": {"O": 0.59, "Si": 0.0, "Hf": 0.04, "Sn": 0.35, "Tc": 0.03}, "threshold_shift_V": 0.521, "largest_force_left_eV_per_angstrom": 0.418, "dopants": {"Sn": {"effective_coordination_number": 4.15, "oxygen_bond_angstrom": 1.997, "share_of_its_oxygens_on_Si": 0.52, "share_of_its_oxygens_on_Hf": 0.26}, "Tc": {"effective_coordination_number": 4.22, "oxygen_bond_angstrom": 1.756, "share_of_its_oxygens_on_Si": 0.0, "share_of_its_oxygens_on_Hf": 0.33}}, "Si_O_Si_bridges": 41, "oxygens_on_one_Si": 14, "O_O_bonds": 0}, "structure_from_the_learned_potentials": {"cell_angstrom": [10.5, 10.5, 30.0], "elements": "O O O O O Si Si O Si Si Si O Si Si O O O Si O Si Si O O Si Si Si O O O O O Si O O O O O O O O Si O O O Si O O O O O O O O Si O O O Si Si O Si Si Si O Si O Si O O O O O Hf O O O Hf O Hf O O O O O O O Hf O O O Hf Hf O O O O Hf O O O O O O Hf Hf O Hf O Hf O O Hf O O Hf Hf O O Hf O Hf O Hf O Hf O Hf O O Hf O Hf O O Hf O O O O O O O Hf Hf O O O O Sn O Tc O Sn O O Sn O O O Sn O O O O O O O Tc Sn Sn O", "tags": "101011000000111100101101001100010011001110100001010111001011010010110110211222221212112212212221212111111112222111222112211211122212121221211211111111111111111111111111111", "positions_angstrom": [[9.737, 7.378, 10.58], [6.463, 9.793, 5.274], [0.144, 5.321, 12.182], [7.145, 3.904, 5.655], [8.101, 6.056, 12.129], [9.375, 0.784, 9.045], [5.062, 9.721, 6.112], [4.737, 3.018, 6.198], [2.286, 0.317, 6.192], [1.471, 7.931, 7.461], [6.609, 5.971, 8.547], [3.157, 4.156, 7.928], [2.676, 3.004, 11.781], [9.453, 5.919, 11.244], [1.211, 8.171, 9.026], [9.617, 2.069, 14.389], [5.326, 6.929, 8.173], [5.747, 4.28, 6.39], [5.364, 9.705, 12.539], [3.699, 2.698, 7.388], [0.232, 8.616, 10.247], [4.004, 2.188, 11.429], [3.79, 0.089, 5.556], [7.284, 2.572, 11.889], [8.681, 3.822, 6.223], [6.807, 9.943, 8.541], [9.975, 9.998, 9.855], [6.412, 1.944, 10.628], [4.597, 8.189, 6.002], [6.177, 4.528, 7.941], [0.676, 4.201, 8.567], [4.869, 1.64, 10.17], [8.748, 3.639, 7.843], [8.982, 10.395, 5.335], [2.08, 3.261, 10.307], [6.54, 5.857, 10.147], [1.889, 9.407, 6.903], [8.011, 6.479, 7.826], [9.785, 2.198, 9.721], [7.759, 0.708, 8.916], [2.135, 4.451, 9.205], [4.516, 2.015, 8.607], [8.805, 3.144, 11.984], [9.978, 0.842, 7.551], [9.97, 1.032, 5.935], [5.452, 10.163, 7.651], [8.366, 7.775, 5.512], [4.468, 0.082, 10.211], [2.732, 6.909, 7.208], [9.063, 2.226, 17.225], [0.962, 0.732, 5.328], [2.983, 10.1, 13.497], [6.383, 3.935, 12.035], [4.572, 10.341, 13.86], [9.45, 2.54, 5.576], [2.49, 1.681, 7.065], [4.257, 8.02, 10.755], [7.912, 9.303, 5.853], [5.162, 9.325, 10.947], [6.5, 9.16, 9.954], [9.066, 6.73, 6.567], [6.626, 5.513, 11.738], [4.341, 6.862, 6.863], [4.889, 5.607, 5.958], [8.792, 0.815, 13.686], [9.337, 5.275, 5.885], [9.741, 3.707, 9.1], [5.522, 6.232, 12.667], [0.046, 7.358, 6.897], [2.419, 5.853, 9.954], [9.174, 4.882, 10.03], [7.828, 9.237, 7.487], [9.562, 9.46, 23.186], [6.962, 6.232, 20.189], [7.96, 9.857, 17.424], [0.175, 0.71, 22.907], [6.894, 7.709, 24.277], [5.742, 2.46, 24.716], [4.303, 2.458, 23.197], [2.934, 9.451, 24.659], [9.738, 9.579, 20.984], [0.49, 5.96, 24.722], [0.672, 4.192, 15.013], [5.743, 5.963, 24.716], [10.269, 4.219, 18.943], [1.272, 2.052, 20.018], [6.894, 4.21, 24.282], [2.933, 5.954, 24.67], [1.885, 5.287, 17.44], [0.176, 4.208, 22.91], [9.56, 2.46, 23.189], [3.147, 5.705, 18.91], [2.897, 0.708, 22.711], [5.423, 4.208, 22.9], [2.934, 2.45, 24.675], [2.047, 5.252, 20.375], [9.561, 5.96, 23.185], [2.867, 6.962, 13.354], [0.491, 2.457, 24.726], [10.184, 10.392, 18.498], [7.444, 3.798, 19.423], [5.453, 2.447, 21.051], [8.805, 5.046, 14.452], [5.838, 4.441, 20.544], [0.368, 4.176, 16.932], [6.692, 6.327, 15.619], [8.646, 9.106, 19.252], [5.424, 7.706, 22.891], [4.305, 5.956, 23.196], [2.9, 7.696, 22.711], [8.181, 2.463, 24.654], [5.523, 7.751, 20.158], [4.856, 4.744, 18.867], [3.474, 7.64, 19.314], [1.642, 7.705, 24.296], [1.641, 4.205, 24.302], [8.15, 4.21, 22.697], [6.618, 3.872, 16.945], [8.701, 5.536, 19.344], [8.15, 0.714, 22.697], [6.891, 0.71, 24.28], [9.737, 5.59, 21.032], [10.139, 0.93, 20.304], [8.182, 9.46, 24.647], [0.608, 3.992, 20.717], [3.762, 1.89, 16.792], [6.219, 0.572, 20.719], [2.898, 4.197, 22.718], [0.492, 9.457, 24.723], [4.307, 9.456, 23.188], [6.828, 3.662, 14.554], [1.643, 0.706, 24.298], [4.621, 6.023, 21.107], [0.178, 7.71, 22.902], [7.316, 2.213, 18.144], [5.743, 9.46, 24.71], [8.182, 5.964, 24.649], [7.022, 9.143, 20.5], [8.152, 7.708, 22.694], [9.165, 7.347, 18.718], [9.597, 2.613, 21.19], [5.421, 0.71, 22.895], [9.646, 0.453, 16.526], [5.985, 9.9, 17.062], [5.076, 9.657, 15.273], [6.4, 1.391, 16.46], [8.474, 10.399, 14.976], [5.786, 8.318, 18.255], [2.422, 8.971, 20.496], [0.84, 0.164, 15.54], [7.576, 4.905, 15.691], [1.225, 2.324, 17.389], [1.231, 0.421, 13.637], [8.896, 5.067, 17.019], [8.058, 1.019, 19.771], [2.629, 7.192, 11.416], [4.72, 1.463, 14.031], [5.748, 0.711, 18.769], [9.97, 0.096, 12.774], [5.272, 2.689, 15.461], [1.503, 2.285, 12.729], [2.796, 0.163, 18.684], [4.539, 9.513, 21.008], [3.442, 2.87, 19.248], [1.291, 8.672, 11.484], [3.046, 4.393, 12.452], [7.434, 1.271, 12.902], [2.713, 1.796, 18.192], [10.181, 3.734, 13.361], [4.052, 5.462, 13.73], [4.189, 4.36, 15.31]]}, "structure_after_r2SCAN": {"cell_angstrom": [10.5, 10.5, 30.0], "elements": "O O O O O Si Si O Si Si Si O Si Si O O O Si O Si Si O O Si Si Si O O O O O Si O O O O O O O O Si O O O Si O O O O O O O O Si O O O Si Si O Si Si Si O Si O Si O O O O O Hf O O O Hf O Hf O O O O O O O Hf O O O Hf Hf O O O O Hf O O O O O O Hf Hf O Hf O Hf O O Hf O O Hf Hf O O Hf O Hf O Hf O Hf O Hf O O Hf O Hf O O Hf O O O O O O O Hf Hf O O O O Sn O Tc O Sn O O Sn O O O Sn O O O O O O O Tc Sn Sn O", "tags": "101011000000111100101101001100010011001110100001010111001011010010110110211222221212112212212221212111111112222111222112211211122212121221211211111111111111111111111111111", "positions_angstrom": [[9.837, 7.389, 10.681], [6.463, 9.793, 5.274], [0.174, 5.247, 12.11], [7.145, 3.904, 5.655], [8.094, 6.066, 12.116], [9.352, 0.809, 9.021], [5.062, 9.721, 6.112], [4.737, 3.018, 6.198], [2.286, 0.317, 6.192], [1.471, 7.931, 7.461], [6.609, 5.971, 8.547], [3.157, 4.156, 7.928], [2.665, 2.851, 11.712], [9.462, 5.9, 11.251], [1.247, 8.161, 9.072], [9.584, 1.96, 14.25], [5.326, 6.929, 8.173], [5.747, 4.28, 6.39], [5.53, 9.648, 12.469], [3.699, 2.698, 7.388], [0.217, 8.667, 10.241], [4.076, 2.208, 11.366], [3.79, 0.089, 5.556], [7.306, 2.603, 11.797], [8.681, 3.822, 6.223], [6.807, 9.943, 8.541], [9.946, 10.0, 9.802], [6.472, 2.021, 10.512], [4.597, 8.189, 6.002], [6.177, 4.528, 7.941], [0.676, 4.201, 8.567], [4.936, 1.657, 10.124], [8.748, 3.639, 7.843], [8.982, 10.395, 5.335], [2.099, 3.22, 10.26], [6.53, 5.878, 10.143], [1.889, 9.407, 6.903], [8.011, 6.479, 7.826], [9.78, 2.21, 9.716], [7.741, 0.719, 8.907], [2.14, 4.434, 9.195], [4.516, 2.015, 8.607], [8.832, 3.136, 11.915], [9.978, 0.842, 7.551], [9.97, 1.032, 5.935], [5.452, 10.163, 7.651], [8.366, 7.775, 5.512], [4.572, 0.089, 10.197], [2.732, 6.909, 7.208], [9.423, 2.547, 16.934], [0.962, 0.732, 5.328], [3.122, 9.926, 13.34], [6.395, 3.941, 11.992], [4.669, 10.314, 13.711], [9.45, 2.54, 5.576], [2.49, 1.681, 7.065], [4.256, 8.059, 10.695], [7.912, 9.303, 5.853], [5.242, 9.306, 10.897], [6.56, 9.1, 9.922], [9.066, 6.73, 6.567], [6.617, 5.524, 11.719], [4.341, 6.862, 6.863], [4.889, 5.607, 5.958], [8.745, 0.729, 13.5], [9.337, 5.275, 5.885], [9.737, 3.722, 9.09], [5.45, 6.192, 12.622], [0.046, 7.358, 6.897], [2.45, 5.818, 9.981], [9.159, 4.921, 9.995], [7.828, 9.237, 7.487], [10.024, 9.892, 22.862], [7.382, 6.583, 19.845], [8.255, 10.166, 17.287], [0.636, 1.142, 22.582], [7.355, 8.141, 23.953], [6.204, 2.892, 24.392], [4.764, 2.89, 22.872], [3.396, 9.883, 24.334], [10.508, 9.997, 20.614], [0.951, 6.392, 24.398], [0.941, 3.959, 14.779], [6.204, 6.395, 24.392], [10.67, 4.498, 18.674], [1.8, 2.452, 19.719], [7.356, 4.642, 23.958], [3.394, 6.386, 24.346], [2.114, 5.69, 16.948], [0.637, 4.64, 22.585], [10.021, 2.892, 22.865], [3.445, 6.172, 18.318], [3.358, 1.14, 22.387], [5.884, 4.64, 22.576], [3.395, 2.882, 24.351], [2.641, 5.412, 19.821], [10.022, 6.392, 22.861], [2.748, 6.877, 13.227], [0.952, 2.889, 24.402], [10.544, 10.818, 18.116], [7.813, 4.139, 19.182], [5.796, 2.858, 20.731], [9.076, 4.963, 14.317], [6.137, 4.843, 20.14], [0.608, 4.462, 16.631], [7.024, 6.543, 15.329], [9.15, 9.49, 18.992], [5.885, 8.138, 22.567], [4.767, 6.388, 22.872], [3.361, 8.128, 22.386], [8.643, 2.896, 24.33], [6.019, 8.089, 19.905], [5.183, 5.302, 18.48], [3.563, 8.051, 19.122], [2.104, 8.137, 23.971], [2.102, 4.637, 23.978], [8.612, 4.642, 22.373], [6.992, 4.245, 16.872], [9.121, 5.868, 18.998], [8.611, 1.146, 22.373], [7.352, 1.142, 23.955], [10.259, 6.037, 20.676], [10.63, 1.394, 19.877], [8.643, 9.892, 24.323], [1.074, 4.447, 20.428], [4.031, 1.494, 16.636], [6.73, 1.019, 20.455], [3.359, 4.63, 22.394], [0.953, 9.89, 24.399], [4.768, 9.888, 22.864], [6.882, 3.866, 14.438], [2.104, 1.138, 23.973], [5.054, 6.481, 20.825], [0.64, 8.142, 22.577], [7.705, 2.556, 17.876], [6.204, 9.892, 24.385], [8.644, 6.396, 24.325], [7.465, 9.531, 20.207], [8.614, 8.14, 22.37], [9.571, 7.726, 18.454], [10.116, 3.023, 20.861], [5.882, 1.142, 22.57], [9.813, 0.675, 16.11], [6.295, 10.201, 16.821], [5.267, 9.799, 15.146], [6.676, 1.72, 16.228], [8.416, 10.368, 14.828], [5.915, 8.639, 18.018], [2.985, 9.443, 20.334], [0.873, 0.045, 15.121], [7.796, 5.069, 15.501], [1.719, 2.671, 17.154], [1.265, 0.016, 13.176], [9.251, 5.448, 16.802], [8.514, 1.425, 19.533], [2.622, 7.267, 11.31], [4.715, 1.457, 13.798], [6.163, 1.042, 18.565], [9.858, -0.007, 12.554], [5.377, 2.699, 15.12], [1.489, 1.975, 12.496], [2.878, 0.287, 18.817], [4.918, 9.888, 20.728], [4.014, 3.081, 18.708], [1.31, 8.875, 11.494], [2.886, 4.152, 12.595], [7.39, 1.299, 12.804], [3.04, 1.933, 18.019], [10.309, 3.584, 13.217], [3.95, 5.386, 13.617], [4.262, 4.337, 15.244]]}, "run_times": ["melt and quench of 2 cells with the learned potential PET-MAD, 64 runs (171 atoms): 4,347 to 7,940 s each on 4 vCPUs (AMD EPYC).", "r²SCAN relaxation, 126 runs (171 atoms): 133 to 1,594 s each on 16 vCPUs (AMD EPYC, Intel Xeon).", "HSE06 single point, 4 runs (171 atoms): 742 to 1,314 s each on 16 vCPUs (AMD EPYC)."]}